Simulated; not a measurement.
{"formula": "Ag2Zn2Al3", "space_group": "P2_1/c", "property": "orbital make-up of the electronic states", "method": {"name": "r²SCAN, with Löwdin's projections of the states", "program": "our DFT code", "known_error": "In our tests on 61 crystals, our DFT code and VASP agreed within 0.05 eV on a centre and 1 point on a share nine times in ten, but another choice of orbitals often changes a share by 10 to 60% of itself, and typically moves a centre by 0.1 eV, or by 0.3 for an early metal's d and 0.7 for a metal's p."}, "notes": ["Our DFT code projects the states on free atoms' orbitals, made orthogonal by Löwdin's method, and our own script averages over energy, so counts and shares are approximate.", "A shell's centre is the mean energy of the middle 80% of its filled states, over all its element's atoms, and its marks are the means around their 10% and 90% points. Its count includes its share of the bonds, so a formally empty shell has one too.", "In our tests against measurement (in arXiv:1505.05245 and arXiv:2007.11150), r²SCAN put the d states of Zn and Cd 1.6 to 3.2 eV too high.", "Energies are from the Fermi level, and states are counted down to −12 eV, or −17 for Zn 3d and Al 3p. A shell may have gaps between its marks, so its centre is a mean and needn't be a level. Weight in a distant band can pull a mark far out, and the centre too.", "Densities of states are of both spins, and are converged to about 5%, except beside narrow peaks and in dips. Those at the Fermi level are averaged over about 0.1 eV, so beside a steep edge they take in its tail."], "caution": "Some of these results are doubtful; see the notes after them.", "structure": {"cell": {"a": 5.303, "b": 4.685, "c": 9.465, "beta": 90.81}, "sites": [["Ag", "4e", 0.3851, 0.1869, 0.1766], ["Zn", "4e", 0.1226, 0.6896, 0.2249], ["Al", "2a", 0, 0, 0], ["Al", "4e", 0.2579, 0.5013, 0.9503]], "relaxed_in": "r²SCAN", "starting_structure": "a calculated one from the Alexandria database"}, "values": {"filled_shells": {"Ag 4d": {"electrons_per_atom": 9.8, "centre_eV": -5.62, "lower_mark_eV": -6.7, "upper_mark_eV": -4.5}, "Zn 3d": {"electrons_per_atom": 10.0, "centre_eV": -8.06, "lower_mark_eV": -8.4, "upper_mark_eV": -7.4}, "Al 3p": {"electrons_per_atom": 2.6, "centre_eV": -4.05, "lower_mark_eV": -8.2, "upper_mark_eV": -0.9}}, "states_at_the_fermi_level_per_eV_per_atom": 0.3, "mean_states_per_eV_per_atom_in_ranges_from_the_fermi_level": {"−1.5 to 0 eV": 0.3, "−0.3 to 0 eV": 0.31, "0 to 0.3 eV": 0.29, "0 to 1.5 eV": 0.33}, "shares_at_the_fermi_level_percent": {"Al 3p": 41, "Ag 4d": 5, "Zn 3d": 1, "the rest": 54}, "states_at_the_fermi_level_per_eV_per_atom_of_its_element": {"Ag 4d": 0.051, "Zn 3d": 0.009, "Al 3p": 0.29}}, "ground_state": {"method": "r²SCAN", "program": "our DFT code", "energy_above_hull_meV_per_atom": 105, "magnetic_order": "none"}, "notes_on_the_results": {"notes": ["Within 1.5 eV of the Fermi level the density of states, per eV and atom and averaged over about 0.1 eV, is highest (0.39) at +1.30 eV. Within 1.5 eV of the Fermi level it is lowest (0.23) at −0.75 eV.", "The rest of the states lies in shells that aren't named, such as most elements' outer s, or in no orbital, as between the atoms. At the Fermi level it is so large that the named shells are a poor description. Most metals' empty p shells aren't projected on, so their neighbours' counts and shares take in part of that weight."]}, "run_times": {"this_property": ["Our DFT code, r²SCAN single point with density of states (14 atoms, 224 k-points, 1,274-point k-mesh for the density of states): 63 s on 16 vCPUs (Intel Xeon)."]}}